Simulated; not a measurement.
{"formula": "Ag2MgGeS4", "space_group": "I-4", "property": "point defect", "of": {"defect": "Al on Mg's site"}, "method": {"name": "DD-RSH-CAM supercell at one k-point, with the atoms held where r²SCAN left them after a search in PBEsol, and corrected for its size", "program": "VASP 6.6.1, with our DFT code for the band gap and the permittivities, and pydefect 0.10.1 for the correction", "known_error": "Seventeen donors' levels were 0.19 eV from measured ones on average, but the six deeper than 0.1 eV were 0.4 off and the worst 1.7."}, "notes": ["Charges from +1 to −3 were calculated, in a supercell of 48 atoms whose images lie 10.6 Å apart. There, at one mean-value k-point, away from Γ, VASP relaxed 18 defect structures with PBEsol, and then, with r²SCAN, the best at each charge that the defect held. A relaxation stops, often at its first step in the second functional, once it is predicted to gain under 4 meV more in the first or 8 meV in the second, and that gain is counted. One that runs out of steps may have up to 50 meV left. The size correction (after Kumagai and Oba) uses a static permittivity of 7.9 to 8.3 by axis.", "Only the nearest neighbours are listed, so longer bonds may be left out.", "The remaining notes are on the crystal's structure and ground state.", "r²SCAN puts Cu's and Ag's filled d levels too high, so such a compound's gap is typically 0.6 to 1.1 eV too narrow, and can close."], "caution": "Some of these results are doubtful; see the notes after them.", "structure": {"cell": {"a": 5.754, "c": 10.812}, "sites": [["Ag", "2a", 0, 0, 0], ["Ag", "2c", 0, 0.5, 0.25], ["Mg", "2b", 0, 0, 0.5], ["Ge", "2d", 0, 0.5, 0.75], ["S", "8g", 0.217, 0.2689, 0.6314]], "relaxed_in": "r²SCAN", "starting_structure": "a calculated one, made by putting other elements into a structure from the Materials Project or the Crystallography Open Database and relaxing it with the learned potential PET-OMat"}, "values": {"host_band_gap_eV": 3.08, "stable_charges": null, "transition_levels": [{"charges": "+1/-1", "above_valence_band_eV": null, "below_conduction_band_eV": null}]}, "ground_state": {"method": "r²SCAN", "program": "our DFT code", "energy_above_hull_meV_per_atom": 3, "magnetic_order": "none"}, "notes_on_the_results": {"notes": ["VASP then ran DD-RSH-CAM on six of the defect's structures and on the perfect cell, with the atoms held. Those are the states that were stable in r²SCAN or might become so, and the hybrid hasn't tested any other charge. The valence-band top is the perfect cell's highest level, moved by r²SCAN's step from its k-point to the true top, and the gap of 3.1 eV is DD-RSH-CAM's by our DFT code. DD-RSH-CAM's share of exact exchange falls from 100% at short range to 18% at long range, which is the inverse of the crystal's electronic permittivity, and is half way between at 0.4 Å.", "As the Fermi level rises through the gap, the defect's charge seems to go from +1 to −1. (+1/−1) isn't settled: at a charge of 0, the study in r²SCAN, with self-interaction taken out, traps its electron, and the hybrid binds it less than that study does, and by under 0.6 eV if at all, on a structure from that study. Whatever that state's energy, the charges +1 and −1 cross 2.86 eV above the valence-band top and 0.22 eV below the conduction-band bottom, so the donor level is at least that deep. The charge of −1 may not be stable at all, since the state at a charge of 0 may lie lower.", "Counting from the valence-band top, the study from r²SCAN's energies, in HSE06's gap of 2.4 eV, has (+1/0) at 2.01 eV; (0/−1) unsettled at 2.41 eV. That puts (+1/0) 0.42 eV below HSE06's conduction-band bottom. That study's energy at a charge of 0 isn't plain r²SCAN's, whose self-interaction tends to spread a carrier. The trapped electron's energy is taken from its orbital, as calculated in the same structure without that carrier. Not all of that study's levels are settled.", "At a charge of +1, it has 4 S at 2.29 Å, where Mg had 4 S at 2.44 Å. At a charge of −1, it has 4 S at 2.14 to 2.34 Å, where Mg had 4 S at 2.44 Å, and lies 0.4 Å off the site, and one S atom has moved 0.7 Å towards the defect's site.", "With self-interaction taken out, the study in r²SCAN traps an electron 0.42 eV from the conduction-band bottom, at a charge of 0. Methods can differ by half an eV or more on such a carrier, even on one structure.", "These further numbers aren't settled. A state at a charge of 0 isn't counted, since a carrier is bound less than in r²SCAN with its self-interaction taken out. If it is counted, then by DD-RSH-CAM's own states, at +1, 0, −1, −2 and −3, the metastable (+1/0) lies 0.16 eV below the conduction-band bottom."]}, "run_times": {"this_property": ["Our DFT code, r²SCAN DFPT permittivity and Born charges with their ground state (8 atoms, 75 k-points, further k-points of its own for the field's response): 20 s on 16 vCPUs (AMD EPYC).", "Our DFT code, RPA@r²SCAN dielectric matrix at one q-point with its ground state (8 atoms, 4 k-points, 747 empty bands, 150 eV screening cutoff): 18 s on 16 vCPUs (AMD EPYC).", "Our DFT code, DD-RSH-CAM single point (8 atoms, 4×4×4 k-mesh): 33 s on 16 vCPUs (AMD EPYC).", "Our DFT code, DD-RSH-CAM's screened stand-in single point with band energies (8 atoms, 4×4×4 k-mesh, bands at 1 k-point): 40 s on 16 vCPUs (AMD EPYC).", "Our DFT code, r²SCAN single point (8 atoms, 4×4×4 k-mesh): 7 s on 4 vCPUs (AMD EPYC).", "Our DFT code, HSE06 single point with band energies (8 atoms, 4×4×4 k-mesh, bands at 1 k-point): 36 s on 16 vCPUs (AMD EPYC).", "Our DFT code, r²SCAN single point with band energies (8 atoms, 5×5×5 k-mesh, bands at 4 k-points): 7 s on 4 vCPUs (AMD EPYC).", "Our DFT code, r²SCAN DFPT Γ-point phonons, permittivity and Born charges with their ground state (8 atoms, 75 k-points, further k-points of its own for the field's response): 33 s on 16 vCPUs (AMD EPYC).", "pydefect, finite-size charge corrections, 32 runs: 2 to 4 s each on 4 vCPUs, summing to 69 s.", "Its runs, timed or not, include those on the perfect crystal, and the semilocal search for the defect's structures."]}}